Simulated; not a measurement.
{"formula": "ZnScInSe3", "space_group": "P2_1/m", "property": "electric field gradients and quadrupole couplings", "method": {"name": "r²SCAN+rVV10", "program": "dft", "known_error": "In our tests on 74 crystals, 83 quadrupole couplings of various elements lay typically 10% from the measured ones, and within 25% four times in five, though small ones can be far off."}, "notes": ["The gradients are for atoms at rest. Vzz is the tensor's principal value of largest size. A coupling is the size of eQVzz/h, for the isotope's tabulated quadrupole moment Q (Stone, IAEA, INDC(NDS)-0833, 2021). A site's number counts its element's sites in the structure's order.", "Spin–orbit coupling is left out, which can move the gradients at and beside In. In our tests it moved some heavy elements' by next to nothing, and Bi's in Bi₂Se₃ by over half."], "caution": "The crystal's structure or ground state is in some doubt; see the notes after the results.", "values": {"sites": {"Zn": {"Vzz_1e21_V_per_m2": -2.15, "asymmetry": 0.74, "isotope": "67Zn", "quadrupole_coupling_size_MHz": 6.34, "highest_NQR_line_MHz": 1.75}, "Sc": {"Vzz_1e21_V_per_m2": 0.87, "asymmetry": 0.03, "isotope": "45Sc", "quadrupole_coupling_size_MHz": 4.64, "highest_NQR_line_MHz": 0.993}, "In": {"Vzz_1e21_V_per_m2": 3.78, "asymmetry": 0.52, "Vzz_axis": "at 82° to its shortest bond (to Se)", "isotope": "115In", "quadrupole_coupling_size_MHz": 70.6, "highest_NQR_line_MHz": 11.5}, "Se1": {"Vzz_1e21_V_per_m2": 11.2, "asymmetry": 0.14}, "Se2": {"Vzz_1e21_V_per_m2": -5.47, "asymmetry": 0.38}, "Se3": {"Vzz_1e21_V_per_m2": -5.07, "asymmetry": 0.66}}}, "structure": {"cell": {"a": 7.894, "b": 3.909, "c": 10.412, "beta": 110.56}, "sites": [["Zn", "2e", 0.0724, 0.25, 0.1125], ["Sc", "2e", 0.6897, 0.25, 0.639], ["In", "2e", 0.2856, 0.25, 0.7892], ["Se", "2e", 0.0653, 0.25, 0.3425], ["Se", "2e", 0.5554, 0.25, 0.3678], ["Se", "2e", 0.7619, 0.25, 0.9283]], "relaxed_in": "r²SCAN+rVV10", "starting_structure": "a calculated one from the Open Quantum Materials Database"}, "ground_state": {"method": "r²SCAN+rVV10", "program": "dft", "energy_above_hull_meV_per_atom": 85, "magnetic_order": "none"}, "notes_on_the_results": {"notes": ["By Löwdin's projections, In's p orbital along the axis of Vzz holds 0.28 electrons, and the two across it 0.35 each on average. These counts move charge from anions to cations, so they compare only between sites with like neighbours, and to about 0.03 electron. In our tests an imbalance of under 0.2 electron followed the gradient poorly.", "The remaining notes are on the crystal's structure and ground state.", "At its size, the gap in r²SCAN+rVV10 is typically 20 to 40% too narrow, by our tests, and can be under half the real one."]}, "run_times": {"this_property": ["r²SCAN+rVV10 single point with electric field gradients (12 atoms, 120 k-points): 7 s on 16 vCPUs (AMD EPYC).", "r²SCAN+rVV10 single point (12 atoms, 120 k-points): 14 s on 16 vCPUs (AMD EPYC).", "Together these used 5.6 vCPU-minutes."]}}